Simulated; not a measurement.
{"formula": "Ba2PtO4", "space_group": "I4_1/acd", "property": "effective masses", "method": {"name": "r²SCAN without spin–orbit coupling or phonons, as the bare bands' conductivity masses, averaged over each edge's carriers at 300 K", "program": "The DFT code and BoltzTraP2 26.3.1"}, "notes": ["A carrier's mass is the harmonic mean over directions.", "The distance to the next band is the least at one k-point, among the states within 0.1 eV of the edge.", "Spin–orbit coupling on its heavy atoms can change the masses markedly.", "Coordinates of k are in the reciprocal axes of the conventional cell.", "The remaining notes are on the crystal's structure and ground state.", "The ground state's two gaps alone don't show whether spin–orbit coupling has inverted the bands."], "caution": "Some of these results are doubtful; see the notes after them.", "values": {"electron_mass_mₑ": 2.2, "electron_masses_by_direction_mₑ": {"in the ab plane": 1.6, "along c": 9.4}, "electron_density_of_states_mass_mₑ": 4.0, "effective_density_of_conduction_states_at_300_K_per_cm3": 2e+20, "conduction_bottom_at": "zone-boundary point k = (0, 0, 1)", "distance_to_the_next_conduction_band_eV": 0.0, "hole_mass_mₑ": 1.8, "hole_masses_by_direction_mₑ": {"in the ab plane": 1.3, "along c": 9.8}, "hole_density_of_states_mass_mₑ": 3.1, "effective_density_of_valence_states_at_300_K_per_cm3": 1.4e+20, "valence_top_at": "zone-boundary point k = (0, 0, 1)", "distance_to_the_next_valence_band_eV": 0.0}, "structure": {"origin_choice": 2, "cell": {"a": 5.681, "c": 27.243}, "sites": [["Ba", "16d", 0, 0.25, 0.0509], ["Pt", "8a", 0, 0.25, 0.375], ["O", "16d", 0, 0.25, 0.2988], ["O", "16f", 0.2029, 0.4529, 0.125]], "relaxed_in": "r²SCAN", "starting_structure": "a calculated one from the Alexandria database"}, "ground_state": {"method": "r²SCAN", "program": "dft", "energy_above_hull_meV_per_atom": 42, "magnetic_order": "none"}, "notes_on_the_results": {"notes": ["Two bands meet at the conduction bottom, to within 5 meV.", "Two bands meet at the valence top, to within 5 meV.", "With spin–orbit coupling the valence top is at Γ, so the holes' masses may differ from these.", "The gap of these bands, 0.21 eV, is well under HSE06's with spin–orbit coupling, 1.15, so their edges may be other states than the real ones, or have other shapes.", "The remaining notes are on the crystal's structure and ground state.", "In r²SCAN, a gap as narrow as this crystal's is often half the real one, or less."], "on_the_method": {"known_error": "These bands' gap is far from HSE06's, which our tests don't cover, and a light band's mass can then be off by a factor of two or more."}}, "run_times": {"this_property": ["r²SCAN single point with band energies, 5 runs (28 atoms, 64 k-points): from 21 s (bands at 21 k-points) to 2.5 min (bands at 320 k-points) on 16 vCPUs (Intel Xeon), summing to 6.7 min.", "r²SCAN single point with band energies (28 atoms, 64 k-points, bands at 1 k-point): 17 s on 4 vCPUs (Intel Xeon).", "BoltzTraP2, band interpolation and Boltzmann transport (28 atoms, 8 bands, 338 irreducible k-points): 4 s on 4 vCPUs (AMD EPYC).", "Together these used 1.8 vCPU-hours."]}}